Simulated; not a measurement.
{"series": "CH2CH2CHC* → CHCH2CHC* + H*, on the clean faces of conductors", "what_changes": "the face", "about": "These values are gathered from the members' own records, and the series may have further members that aren't given here. A pair of members is compared in the methods that have both. The methods disagree on it if two put it in opposite orders, each by more than any stated margin, and it's otherwise too close to tell if one is within that margin. Signs are counted likewise. A percentage is null where the mean size is within the margin. Agreement between methods doesn't show that they're right.", "quantities": [{"quantity": "the reaction's energy, in eV", "methods_and_checks": ["Plane-wave PAW DFT. rev-vdW-DF2 made the structures and vibrations, from starts that learned potentials proposed, and r²SCAN+rVV10, optB88-vdW and RPBE are single points on those structures. optB88-vdW is close kin to rev-vdW-DF2, so their agreement shows little, and RPBE has no dispersion, so it binds large fragments too weakly. A star marks what is adsorbed. Each fragment is alone in its cell on a clean face, where a film that grows is crowded and rough. Energies are electronic, with no zero-point energy unless they say so. Against 9 binding energies of H, O and small molecules on Ru, Rh and Ir, derived from measurements, the mean absolute error was 0.33 eV (29% of the mean size) in rev-vdW-DF2, 0.49 (43%) in r²SCAN+rVV10, 0.33 (29%) in optB88-vdW and 0.29 (25%) in RPBE. In rev-vdW-DF2, all of them were too strong. RPBE's error is mostly that of NH₃ and two alkanes, which it binds too weakly or not at all. In rev-vdW-DF2, 7 differences between them of over 0.2 eV (0.61 on average) were 25% off, and 100% had the right sign. So rev-vdW-DF2 missed our pass mark (0.2 eV and 25%, with differences under 50% off and 85% right in sign). Trends between faces are barely tested. No measured case had a halogen, a precursor or a large ligand, or was on Mo or a compound."], "members": [{"member": "Ir(211)", "rev-vdW-DF2": -0.3, "r²SCAN+rVV10": -0.32, "optB88-vdW": -0.25, "RPBE": -0.23}, {"member": "Rh(211)", "rev-vdW-DF2": -0.15, "r²SCAN+rVV10": -0.15, "optB88-vdW": -0.12, "RPBE": -0.09}, {"member": "Ru(0001)", "rev-vdW-DF2": -0.33, "r²SCAN+rVV10": -0.37, "optB88-vdW": -0.22, "RPBE": -0.23}], "agreement": {"margin": 0.05, "all methods but RPBE": {"on_each_member's_sign": {"agree": 3, "disagree": 0}, "on_each_pair's_order": {"agree": 2, "disagree": 0, "too_close_to_tell": 1}}, "all methods": {"on_each_member's_sign": {"agree": 3, "disagree": 0}, "on_each_pair's_order": {"agree": 2, "disagree": 0, "too_close_to_tell": 1}}, "r²SCAN+rVV10 against rev-vdW-DF2": {"on_each_member's_sign": {"agree": 3, "disagree": 0}, "on_each_pair's_order": {"agree": 2, "disagree": 0, "too_close_to_tell": 1}, "mean_difference": -0.02, "mean_absolute_difference_as_percent_of_the_mean_size": 7.7, "mean_absolute_difference_in_changes_between_members_as_percent_of_their_mean_size": 22.2}, "optB88-vdW against rev-vdW-DF2": {"on_each_member's_sign": {"agree": 3, "disagree": 0}, "on_each_pair's_order": {"agree": 2, "disagree": 0, "too_close_to_tell": 1}, "mean_difference": 0.0633, "mean_absolute_difference_as_percent_of_the_mean_size": 24.4, "mean_absolute_difference_in_changes_between_members_as_percent_of_their_mean_size": 44.4}, "RPBE against rev-vdW-DF2": {"on_each_member's_sign": {"agree": 3, "disagree": 0}, "on_each_pair's_order": {"agree": 2, "disagree": 0, "too_close_to_tell": 1}, "mean_difference": 0.0767, "mean_absolute_difference_as_percent_of_the_mean_size": 29.5, "mean_absolute_difference_in_changes_between_members_as_percent_of_their_mean_size": 22.2}}}, {"quantity": "the barrier, as the rise from the reactants to the highest of them, the top and the products, in eV", "methods_and_checks": ["Plane-wave PAW DFT. rev-vdW-DF2 made the structures and vibrations, from starts that learned potentials proposed, and r²SCAN+rVV10, optB88-vdW and RPBE are single points on those structures. optB88-vdW is close kin to rev-vdW-DF2, so their agreement shows little, and RPBE has no dispersion, so it binds large fragments too weakly. A star marks what is adsorbed. Each fragment is alone in its cell on a clean face, where a film that grows is crowded and rough. Energies are electronic, with no zero-point energy unless they say so. Against 15 barriers of small molecules on Ru, Rh, Ir and NiAl, derived from measurements (three are those of functionals that match molecular beams, one of them RPBE), the mean absolute error was 0.41 eV (46% of the mean size) in rev-vdW-DF2, 0.50 (55%) in r²SCAN+rVV10, 0.35 (39%) in optB88-vdW and 0.16 (18%) in RPBE. On average rev-vdW-DF2 put the 7 from the gas 0.56 eV (77%) too low, the 5 splittings on the surface 0.29 eV (31%) too low and the 3 recombinations 0.28 eV (22%) too high. In rev-vdW-DF2, 29 differences between them of over 0.2 eV (0.87 on average) were 58% off, and 86% had the right sign. So rev-vdW-DF2 missed our pass mark (0.2 eV and 25%, with differences under 50% off and 85% right in sign). RPBE met it. Trends between faces are barely tested. No measured case had a halogen, a precursor or a large ligand, or was on Mo or a silicide."], "members": [{"member": "Ir(211)", "rev-vdW-DF2": 0.36, "r²SCAN+rVV10": 0.34, "optB88-vdW": 0.41, "RPBE": 0.33}, {"member": "Rh(211)", "rev-vdW-DF2": 0.45, "r²SCAN+rVV10": 0.46, "optB88-vdW": 0.5, "RPBE": 0.53}, {"member": "Ru(0001)", "rev-vdW-DF2": 0.38, "r²SCAN+rVV10": 0.36, "optB88-vdW": 0.45, "RPBE": 0.43}], "agreement": {"margin": 0.05, "all methods but RPBE": {"on_each_member's_sign": {"agree": 3, "disagree": 0}, "on_each_pair's_order": {"agree": 1, "disagree": 0, "too_close_to_tell": 2}}, "all methods": {"on_each_member's_sign": {"agree": 3, "disagree": 0}, "on_each_pair's_order": {"agree": 1, "disagree": 0, "too_close_to_tell": 2}}, "r²SCAN+rVV10 against rev-vdW-DF2": {"on_each_member's_sign": {"agree": 3, "disagree": 0}, "on_each_pair's_order": {"agree": 2, "disagree": 0, "too_close_to_tell": 1}, "mean_difference": -0.01, "mean_absolute_difference_as_percent_of_the_mean_size": 4.2, "mean_absolute_difference_in_changes_between_members_as_percent_of_their_mean_size": 33.3}, "optB88-vdW against rev-vdW-DF2": {"on_each_member's_sign": {"agree": 3, "disagree": 0}, "on_each_pair's_order": {"agree": 1, "disagree": 0, "too_close_to_tell": 2}, "mean_difference": 0.0567, "mean_absolute_difference_as_percent_of_the_mean_size": 14.3, "mean_absolute_difference_in_changes_between_members_as_percent_of_their_mean_size": 22.2}, "RPBE against rev-vdW-DF2": {"on_each_member's_sign": {"agree": 3, "disagree": 0}, "on_each_pair's_order": {"agree": 2, "disagree": 0, "too_close_to_tell": 1}, "mean_difference": 0.0333, "mean_absolute_difference_as_percent_of_the_mean_size": 13.4, "mean_absolute_difference_in_changes_between_members_as_percent_of_their_mean_size": 122.2}}}]}